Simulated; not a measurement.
{"formula": "Cs2LaGdS4", "space_group": "P-3m1", "property": "Bader charges", "method": {"name": "r²SCAN+rVV10, with Bader's analysis of the density", "program": "our DFT code", "known_error": "In our tests on over 100 crystals, our DFT code's and VASP's mean charges of an element differed by 0.01 e in the median, and by about 0.3 e at most, in perchlorates, where our DFT code's match a calculation with all the electrons."}, "notes": ["A Bader charge is not an oxidation state: in a salt it's usually smaller, and in an alloy it also counts how the atoms share the space.", "Our own script averages the atoms' charges, and gives any maximum of the density on a bond between two like atoms of a non-metal or metalloid to those atoms.", "The remaining notes are on the crystal's structure and ground state.", "The gap in r²SCAN+rVV10 is typically 20 to 30% too narrow, by our tests.", "r²SCAN+rVV10 can choose the wrong magnetic order, or give one to a crystal that really has none."], "structure": {"cell": {"a": 4.204, "c": 16.055}, "sites": [["Cs", "2d", "1/3", "2/3", 0.254], ["La", "1a", 0, 0, 0], ["Gd", "1b", 0, 0, 0.5], ["S", "2d", "1/3", "2/3", 0.5896], ["S", "2d", "1/3", "2/3", 0.9022]], "relaxed_in": "r²SCAN+rVV10", "starting_structure": "a calculated one from the Open Quantum Materials Database"}, "values": {"mean_charges_e": {"Cs": 0.78, "La": 1.91, "Gd": 1.96, "S": -1.36}, "mean_basin_volumes_Å3": {"Cs": 36.5, "La": 21.1, "Gd": 17.4, "S": 33.5}}, "ground_state": {"method": "r²SCAN+rVV10", "program": "our DFT code", "energy_above_hull_meV_per_atom": 9, "magnetic_order": "antiferromagnetic"}, "run_times": {"this_property": ["Our DFT code, r²SCAN+rVV10 single point with Bader charges (16 atoms, 144 k-points, spin-polarised): 63 s on 16 vCPUs (Intel Xeon)."]}}